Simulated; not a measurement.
{"formula": "BaLaNiSe3", "space_group": "Cmcm", "property": "magnetic ordering temperature, exchange couplings and magnons", "method": {"name": "r²SCAN linear response, with a classical Monte Carlo", "program": "The DFT code and UppASD 6.0.2"}, "notes": ["The spins are turned slightly, with all the electrons free to relax, and the energy is mapped on E = −Σ J e·e over pairs of unit vectors, so a positive J favours parallel spins.", "The Curie–Weiss temperature is much rougher than an ordering temperature, and can have the wrong sign where couplings compete.", "A coupling's neighbours are the number of such pairs that an atom of its first site has, on average.", "With the same couplings, quantum spins S would have mean-field and Curie–Weiss temperatures (S + 1)/S times as large as these classical ones.", "The remaining notes are on the crystal's structure and ground state.", "A non-collinear magnetic order, of which none was calculated, may be lower.", "r²SCAN's large moments can open a gap in a chalcogenide or pnictide of Fe, Co or Ni that is really a metal, as FeSe is, though a real gap may also be over twice as wide.", "r²SCAN+rVV10 can choose the wrong magnetic order, or give one to a crystal that really has none."], "caution": "Some of these results are doubtful; see the notes after them.", "structure": {"cell": {"a": 4.309, "b": 13.432, "c": 11.303}, "sites": [["Ba", "4c", 0, 0.257, 0.25], ["La", "4a", 0, 0, 0], ["Ni", "4c", 0, 0.5351, 0.25], ["Se", "4c", 0, 0.9408, 0.25], ["Se", "8f", 0, 0.3587, 0.5739]], "relaxed_in": "r²SCAN+rVV10", "starting_structure": "a calculated one from the Alexandria database"}, "values": {"neel_temperature_K": 8.6, "mean_field_temperature_K": 29, "curie_weiss_temperature_K": -14, "model_keeps_the_order": true, "magnon_bandwidth_meV": 20, "fastest_magnon_speed_km_per_s": 7.2, "mean_spins_with_what_they_induce_μB": {"Ni": 0.99}, "chief_couplings": [{"pair": "Ni–Ni", "distance_Å": 4.31, "neighbours": 2, "spins": "opposed", "J_meV": -2.71}, {"pair": "Ni–Ni", "distance_Å": 5.73, "neighbours": 2, "spins": "parallel", "J_meV": 1.06}, {"pair": "Ni–Ni", "distance_Å": 7.05, "neighbours": 4, "spins": "half opposed", "J_meV": -0.04}, {"pair": "Ni–Ni", "distance_Å": 7.17, "neighbours": 4, "spins": "opposed", "J_meV": -0.06}]}, "ground_state": {"method": "r²SCAN+rVV10", "program": "dft", "energy_above_hull_meV_per_atom": 73, "magnetic_order": "antiferromagnetic"}, "notes_on_the_results": {"notes": ["With all its spins parallel, the crystal lies 43 meV per spin above this order in r²SCAN+rVV10, which is far more than in the model. So its spins don't follow the model, and none of these values can be relied on.", "In this calculation it is an insulator, with a gap of 0.52 eV. That is judged on a k-mesh, between whose points so narrow a gap may close.", "All of one atom's couplings add up to: Ni +7.61 meV. In such a sum each counts as positive where it favours this order. The model fades them out between 7 and 14 Å, and each sum is of the faded ones, though the chief couplings are given whole. In the model, parallel spins lie 5.6 meV per spin above this order, with the structure held.", "This order isn't quite stable in the model, but cooling it in UppASD finds nothing that is lower by a thousandth of its energy.", "In one direction its order has next to no stiffness, since its layers or chains are hardly coupled or since couplings cancel, and a lone layer or chain of such spins never quite orders. So the Monte Carlo's figure is only an estimate: the temperature at which the order spreads across the finite sample that was simulated, or across one of its layers. Whether and where the real crystal orders would depend on its anisotropy and on quantum fluctuations, which are left out.", "The magnons are from linear spin-wave theory without anisotropy. The long waves' speed in the slowest direction couldn't be settled.", "The response is on a k-mesh of 40 points, with a smearing of 0.05 eV.", "For Cr, Mn, Fe and Ni, r²SCAN's couplings are usually too strong (judging by Alaei et al., arXiv:2504.15764). Classical spins order too low, which partly hides that in the temperature.", "The remaining notes are on the crystal's structure and ground state.", "Against the structure on which the magnetic orders were first compared, the lowest one's relaxation strains the crystal by up to 2.7% and shifts atoms by up to 0.13 Å."]}, "run_times": {"this_property": ["r²SCAN single point (24 atoms, 24 k-points, spin-polarised, light settings): 13 s on 16 vCPUs (AMD EPYC).", "r²SCAN single point with exchange couplings (24 atoms, 40 k-points, spin-polarised): 4.8 min on 16 vCPUs (Intel Xeon).", "UppASD, classical Heisenberg Monte Carlo temperature scan with the model's ground state and spin waves (4 spins and 132 couplings per cell, supercells of some thousands of spins): 2.8 min on 2 vCPUs (AMD EPYC).", "Together these used 86 vCPU-minutes."]}}